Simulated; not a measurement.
{"formula": "LaNi2Cu", "space_group": "R-3m", "property": "electric field gradients and quadrupole couplings", "method": {"name": "r²SCAN", "program": "our DFT code", "known_error": "In our tests on 74 crystals, 83 quadrupole couplings of various elements lay typically 10% from the measured ones, and within 25% four times in five, though small ones can be far off."}, "notes": ["The gradients are for atoms at rest. Vzz is the tensor's principal value of largest size. A coupling is the size of eQVzz/h, for the isotope's tabulated quadrupole moment Q (Stone, IAEA, INDC(NDS)-0833, 2021).", "The gradient at Ni is less sure than the known error says. In our repeats of gradients over 0.3 × 10²¹ V/m² that passed our other checks, our DFT code's and VASP's sizes differed by over a quarter at 17 of 48 sites of Ni and 12 of 44 of Ir, against 4% of all others."], "caution": "Some of these results are doubtful; see the notes after them.", "structure": {"cell": {"a": 4.151, "c": 14.054}, "sites": [["La", "3a", 0, 0, 0], ["Ni", "6c", 0, 0, 0.1895], ["Cu", "3b", 0, 0, 0.5]], "relaxed_in": "r²SCAN", "starting_structure": "a calculated one from the Alexandria database"}, "values": {"sites": {"La": {"Vzz_1e21_V_per_m2": -6.8, "asymmetry": 0.0, "isotope": "139La", "quadrupole_coupling_size_MHz": 33.9, "highest_NQR_line_MHz": 7.26}, "Ni": {"Vzz_1e21_V_per_m2": 6.92, "asymmetry": 0.0, "isotope": "61Ni", "quadrupole_coupling_size_MHz": 27.1, "highest_NQR_line_MHz": 13.6}, "Cu": {"Vzz_1e21_V_per_m2": 6.23, "asymmetry": 0.0, "Vzz_axis": "along c", "isotope": "63Cu", "quadrupole_coupling_size_MHz": 33.1, "highest_NQR_line_MHz": 16.6}}}, "ground_state": {"method": "r²SCAN", "program": "our DFT code", "energy_above_hull_meV_per_atom": 14, "magnetic_order": "none"}, "notes_on_the_results": {"notes": ["By Löwdin's projections, Cu's d orbitals hold 9.71 electrons, and dxy + dx²−y² − (dxz + dyz)/2 − dz² is −0.05, with z along the axis of Vzz. These counts move charge from anions to cations, so they compare only between sites with like neighbours, and to about 0.03 electron. A positive imbalance makes Vzz more positive, but uneven p orbitals, which aren't counted, often outweigh it.", "At La and Ni, a coarser mesh of k-points may change the gradient by up to a quarter, or by 0.04 × 10²¹ V/m² where it is small."]}, "run_times": {"this_property": ["Our DFT code, r²SCAN single point with electric field gradients (4 atoms, 15,680 k-points): 44 s on 16 vCPUs (Intel Xeon).", "Our DFT code, r²SCAN single point with electric field gradients (4 atoms, 5,600 k-points): 49 s on 4 vCPUs (AMD EPYC).", "Our DFT code, r²SCAN single point (4 atoms, 3,584 k-points): 47 s on 4 vCPUs (Intel Xeon).", "Together these used 18 vCPU-minutes."]}}